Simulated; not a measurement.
{"formula": "InTa3O9", "space_group": "P2_1/m", "property": "surface energy and band edges", "of": {"face": "(0 0 1)", "termination": "2 O, with In at 0.25 Å beneath it as cut"}, "method": {"name": "r²SCAN on a slab, with HSE06 for the band edges that are marked so", "program": "dft", "known_error": "In our tests on ten faces, ionisation energies were on average 0.4 eV off in HSE06 and 0.8 in r²SCAN, and up to 1.1 and 1.7 too low (MgO), and seven faces' affinities 0.3 and 0.4 eV off on average, and up to 0.9 and 1.2; the surface energy is untested."}, "notes": ["The band edges are the crystal's own, and leave out the face's states in the gap.", "The cut breaks 15.8 In–O (2.19 to 2.27 Å) and 10.6 Ta–O (2.18 Å) bonds per nm², for the two new faces together.", "The slab is bare and stoichiometric. A learned potential (PET-OMat) chose its cut and starting positions, from which r²SCAN relaxed it, with its middle held. A reconstruction may have been missed.", "The values leave out spin–orbit coupling.", "The remaining notes are on the crystal's structure and ground state.", "In a wide-gap oxide of Ti, V, Nb, Ta, Mo or W, the gap in r²SCAN is typically 0 to 15% below the measured edge of absorption, by our tests."], "caution": "Some of these results are doubtful; see the notes after them.", "structure": {"cell": {"a": 5.126, "b": 7.393, "c": 8.279, "beta": 91.99}, "sites": [["In", "2e", 0.0268, 0.25, 0.4411], ["Ta", "2a", 0, 0, 0], ["Ta", "4f", 0.474, 0.0078, 0.6964], ["O", "2e", 0.1083, 0.25, 0.9766], ["O", "2e", 0.3244, 0.25, 0.6502], ["O", "2e", 0.3955, 0.25, 0.3177], ["O", "4f", 0.15, 0.5691, 0.7854], ["O", "4f", 0.2552, 0.5527, 0.4718], ["O", "4f", 0.3287, 0.5601, 0.1204]], "relaxed_in": "r²SCAN", "starting_structure": "a calculated one from the Materials Project", "slab": {"atoms": 78, "thickness_A": 24.8, "surface_cell": {"a": 5.13, "b": 7.39, "gamma": 90.0}}}, "values": {"surface_energy_J_per_m2": 1.12, "ionisation_energy_eV": 7.6, "electron_affinity_eV": 4.11, "ionisation_energy_hse06_eV": 8.35, "electron_affinity_hse06_eV": 3.85, "gap_at_face_eV": 3.26, "filled_surface_states_above_valence_top_eV": 0.23, "tensile_surface_stress_averaged_over_directions_N_per_m": -2.1, "outer_atoms_move_out_from_slab_middle_A": {"O": -0.15}}, "ground_state": {"method": "r²SCAN", "program": "dft", "energy_above_hull_meV_per_atom": 55, "magnetic_order": "none"}, "notes_on_the_results": {"notes": ["Relaxing forms new In–O bonds of 2.08 Å in place of severed ones.", "It moves O atoms by up to 1.3 Å, so the values are of a face that has rearranged, and may no longer end as it was cut.", "The remaining notes are on the crystal's structure and ground state.", "Learned potentials relaxed some other structures of this formula and put them higher, and DFT didn't calculate them, so one may still be lower."]}, "run_times": {"this_property": ["The learned potential PET-OMat, first guess at the structure, which DFT may not use (26 atoms): 11 s on 4 vCPUs (Intel Xeon).", "The learned potential PET-OMat, screening and relaxations of candidate slabs, 4 runs: from 4.7 min (at most 128 atoms, 1 face) to 16 min (at most 128 atoms, 13 faces) on 16 vCPUs, summing to 34 min.", "r²SCAN relaxation in a fixed cell, 5 runs (cell with vacuum): from 38 s (78 atoms, 12 k-points, 6 steps) to 3.8 min (156 atoms, 6 k-points, 8 steps) on 16 vCPUs, summing to 11 min.", "r²SCAN relaxation in a fixed cell (52 atoms, 12 k-points, cell with vacuum, 11 steps): 88 s on 4 vCPUs (Intel Xeon 6975P-C).", "r²SCAN single point, 7 runs: from 6 s (26 atoms, 36 k-points) to 1.9 min (104 atoms, 6 k-points, cell with vacuum) on 4 vCPUs, summing to 5.2 min.", "r²SCAN single point, 5 runs (cell with vacuum): from 30 s (78 atoms, 12 k-points) to 1.9 min (156 atoms, 6 k-points) on 16 vCPUs (Intel Xeon), summing to 5.0 min.", "r²SCAN single point with band energies, 3 runs (cell with vacuum): from 72 s (78 atoms, 12 k-points, bands at 22 k-points) to 3.5 min (156 atoms, 6 k-points, bands at 14 k-points) on 16 vCPUs (Intel Xeon), summing to 7.4 min.", "r²SCAN single point with band energies, 2 runs (26 atoms, bands at 1 k-point): 17 s (24 k-points) and 20 s (36 k-points) on 4 vCPUs (Intel Xeon).", "HSE06 single point with band energies (26 atoms, 24 k-points, bands at 5 k-points): 44 s on 16 vCPUs (AMD EPYC).", "HSE06 single point, 3 runs (cell with vacuum): from 94 s to 2.0 min (both of those: 104 atoms, 2 k-points) on 16 vCPUs, summing to 5.2 min.", "Together these used 17 vCPU-hours.", "These runs were for 3 cuts of its faces together."]}}